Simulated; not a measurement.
{"formula": "C26H16N8O4", "space_group": "P-1", "property": "Bader charges", "method": {"name": "r²SCAN+rVV10, with Bader's analysis of the density", "program": "our DFT code", "known_error": "In our tests on over 100 crystals, our DFT code's and VASP's mean charges of an element differed by 0.01 e in the median, and by about 0.3 e at most, in perchlorates, where our DFT code's match a calculation with all the electrons."}, "notes": ["Sites are numbered by element in the order of the structure's list, and are given only where an element's atoms differ by 0.05 e or more.", "A Bader charge is not an oxidation state: in a salt it's usually smaller, and in an alloy it also counts how the atoms share the space.", "Our own script averages the atoms' charges, and gives any maximum of the density on a bond between two like atoms of a non-metal or metalloid to those atoms."], "caution": "The crystal's structure or ground state is in some doubt; see the notes after the results.", "values": {"mean_charges_e": {"C": 0.43, "H": 0.26, "O": -1.2, "N": -1.32}, "charges_of_unlike_sites_e": {"C1": -0.01, "C2": 1.19, "C3": 0.0, "C4": 1.02, "C5": -0.03, "C6": 0.0, "C7": 0.61, "C8": 1.18, "C9": -0.02, "C10": 0.61, "C11": -0.02, "C12": 1.03, "C13": -0.01, "H1": 0.06, "H2": 0.63, "H3": 0.1, "H4": 0.63, "H5": 0.48, "H6": 0.06, "H7": 0.08, "H8": 0.06, "N1": -1.36, "N2": -1.27, "N3": -1.36, "N4": -1.28}, "mean_basin_volumes_Å3": {"C": 8.7, "H": 5.1, "O": 16.4, "N": 14.7}}, "structure": {"cell": {"a": 4.58, "b": 8.926, "c": 12.251, "alpha": 91.7, "beta": 98.7, "gamma": 89.97}, "sites": [["C", "2i", 0.0098, 0.2001, 0.2081], ["C", "2i", 0.0407, 0.2786, 0.9258], ["C", "2i", 0.0254, 0.7013, 0.2623], ["C", "2i", 0.1176, 0.2744, 0.1231], ["C", "2i", 0.1256, 0.2355, 0.3164], ["C", "2i", 0.1266, 0.7751, 0.1773], ["C", "2i", 0.1477, 0.7257, 0.3718], ["C", "2i", 0.2096, 0.3994, 0.7851], ["C", "2i", 0.3454, 0.343, 0.3368], ["C", "2i", 0.3544, 0.8791, 0.1968], ["C", "2i", 0.3746, 0.833, 0.3933], ["C", "2i", 0.442, 0.4126, 0.2474], ["C", "2i", 0.4753, 0.9079, 0.3078], ["H", "2i", 0.0443, 0.1825, 0.3844], ["H", "2i", 0.1046, 0.419, 0.5843], ["H", "2i", 0.1636, 0.8821, 0.8149], ["H", "2i", 0.3324, 0.9101, 0.0446], ["H", "2i", 0.4043, 0.4284, 0.9542], ["H", "2i", 0.3479, 0.0105, 0.6731], ["H", "2i", 0.4459, 0.3769, 0.4194], ["H", "2i", 0.4754, 0.8564, 0.478], ["O", "2i", 0.0522, 0.6494, 0.4529], ["O", "2i", 0.4543, 0.9481, 0.1133], ["N", "2i", 0.0175, 0.7695, 0.9814], ["N", "2i", 0.243, 0.3821, 0.8989], ["N", "2i", 0.3376, 0.4824, 0.7219], ["N", "2i", 0.331, 0.3803, 0.141]], "relaxed_in": "r²SCAN+rVV10", "starting_structure": "a measured one from the Crystallography Open Database"}, "ground_state": {"method": "r²SCAN+rVV10", "program": "our DFT code", "energy_above_hull_meV_per_atom": 222, "magnetic_order": "none"}, "notes_on_the_results": {"notes": ["The remaining notes are on the crystal's structure and ground state.", "Its volume ends 5% smaller than in the measured structure from which it began. The calculation leaves out thermal and zero-point expansion.", "In our tests on crystals of molecules, so narrow a gap in r²SCAN+rVV10 was typically 25 to 40% narrower than HSE06's, which may itself be too narrow."]}, "run_times": {"this_property": ["Our DFT code, r²SCAN+rVV10 single point with Bader charges (54 atoms, 96 k-points): 34 s on 16 vCPUs (AMD EPYC)."]}}